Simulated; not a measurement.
{"formula": "BaPa2S6", "space_group": "P-31m", "property": "relaxed structure and formation energy", "method": {"name": "r²SCAN+rVV10", "program": "dft", "known_error": "On compounds of Pa to Cm in our tests, with or without rVV10, it missed over 50 measured formation enthalpies by 0.07 to 0.08 eV per atom and 147 volumes by 2.2% on average. Its competing phases and elements may have used any of our builds. Put on one zero, their energies agreed within 0.13 meV per atom in nine of ten, but about one magnetic run in fifty ended in another state."}, "notes": ["A learned potential took the relaxation's first steps, and DFT finished it. No distortion of lower symmetry was looked for, except any that an order of spins or orbitals brings, so the crystal may be unstable against one.", "The values with spin–orbit coupling rest on a further run, with no atom moved. All the others leave it out. With Pa to Cm we haven't tested the coupling's effect on the formation energy against measurement, and it can differ much between functionals and between programs.", "The hull is built from a list of measured and predicted phases of these elements, in the same method. Most of those were relaxed by a learned potential and then loosely by DFT, which in a few left the potential's cell as it was.", "In our tests the cohesive energies of Th to Cm missed by up to 1 eV per atom.", "The formation energy is relative to bcc Ba, tetragonal Pa and orthorhombic S₈.", "Few compounds of Pa have been made, so a missing competing phase is likelier than usual.", "Protactinium has no stable isotope, so this crystal is radioactive.", "The gap in r²SCAN+rVV10 is typically 20 to 30% too narrow, by our tests.", "With spin–orbit coupling a gap in r²SCAN+rVV10 is usually too narrow, so it needn't be nearer the real one than the gap without."], "values": {"formation_energy_eV_per_atom": -1.948, "energy_above_hull_meV_per_atom": 18, "cohesive_energy_eV_per_atom": 5.77, "band_gap_eV": 2.04, "gap_is_direct": false, "least_direct_gap_eV": 2.1, "density_g_per_cm3": 4.86, "volume_Å3_per_atom": 30.06, "magnetic_order": "none", "formation_energy_with_spin_orbit_eV_per_atom": -1.964, "band_gap_with_spin_orbit_eV": 1.89, "least_direct_gap_with_spin_orbit_eV": 1.95, "dimensions_of_bonding": 3, "is_polar": false, "nearest_neighbours_Å": {"Pa–S": 2.64, "Ba–S": 3.17}, "neighbours": {"Ba": "6 S at 3.17 Å [BaS₆ octahedron, angles 86 to 94°]", "Pa": "6 S at 2.64 Å [PaS₆ octahedron, angles 80 to 97°]", "S": "2 Pa at 2.64 Å (100° apart) and 1 Ba at 3.17 Å"}, "lowest_mixture_of_other_formulas": [{"formula": "Pa2S5", "space_group": "C2/c", "share_of_atoms": 0.556, "formation_energy_eV_per_atom": -1.776, "structure_is_from": "Alexandria"}, {"formula": "Ba5Pa3S12", "space_group": "P-62m", "share_of_atoms": 0.423, "formation_energy_eV_per_atom": -2.245, "structure_is_by_analogy": true}, {"formula": "BaS3", "space_group": "P-42_1m", "share_of_atoms": 0.021, "formation_energy_eV_per_atom": -1.321, "structure_is_from": "the Materials Project"}], "energy_above_that_mixture_meV_per_atom": 18}, "structure": {"cell": {"a": 7.009, "c": 6.358}, "sites": [["Ba", "1a", 0, 0, 0], ["Pa", "2d", "1/3", "2/3", 0.5], ["S", "6k", 0.38, 0, 0.2692]], "relaxed_in": "r²SCAN+rVV10", "before_relaxation": {"source": "a calculated one from the Open Quantum Materials Database", "space_group": "P-31m", "cell": {"a": 7.032, "c": 6.558}, "sites": [["Ba", "1a", 0, 0, 0], ["Pa", "2d", "1/3", "2/3", 0.5], ["S", "6k", 0.3784, 0, 0.2776]]}}, "notes_on_the_results": {"notes": ["Through its 6 S, Ba shares corners with 12 Pa. Through its 6 S, Pa shares edges with 3 Pa, and corners with 6 Ba.", "Another structure of this formula, one built by analogy with a form of Pa₂SnS₆, in space group C2/c, lies 15 meV per atom below the crystal. That structure has a formation energy of −1.963 eV per atom and 28.9 Å³ per atom, and is listed with 18 atoms in its primitive cell. On its own mesh of k-points, that structure's gap is 2.0 eV in r²SCAN+rVV10.", "The relaxed crystal is itself among the listed phases, one from OQMD.", "No moments survive from a start with parallel spins.", "The band gap is indirect, from Γ to A. The least direct gap lies at Γ."]}, "run_times": {"relaxation_and_ground_state": ["The learned potential PET-MAD, first guess at the structure, which DFT may not use (9 atoms): 12 s on 4 vCPUs (AMD EPYC).", "r²SCAN+rVV10 single point, 3 runs (9 atoms): from 7 s (3×3×3 k-mesh) to 18 s (150 k-points) on 4 vCPUs (Intel Xeon), summing to 40 s.", "r²SCAN+rVV10 relaxation, 2 runs (9 atoms, 4×4×4 k-mesh): 13 s (2 steps) and 22 s (6 steps) on 4 vCPUs (Intel Xeon).", "r²SCAN+rVV10 single point with band energies, 2 runs (9 atoms, 4×4×4 k-mesh): 16 s (bands at 12 k-points) and 23 s (bands at 48 k-points) on 4 vCPUs (Intel Xeon).", "r²SCAN+rVV10+SOC single point with band energies, 2 runs (9 atoms, 3×3×3 k-mesh): 5 s (with a search for the band edges over many further k-points) and 8 s (bands at 9 k-points) on 16 vCPUs.", "Together these used 12 vCPU-minutes."]}}